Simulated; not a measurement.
{"title": "On bare hexagonal La₂O₃(0001), one La atom takes 3 Cl and then 2 CO", "sort": "ligand addition", "process": "A model of a step in thermal atomic layer etching. Materials and reagents are varied systematically, so this pair needn't be a known or workable etch.", "surface": "bare hexagonal La₂O₃(0001). The reacting atom is one of the top La atoms, chosen for its low coordination. It starts with 6 O as neighbours.", "notation": "Each energy is that of its equation's right side less the left, so it's negative where energy is released. What isn't in square brackets is a gas.", "series": [{"series": "On oxides, a metal atom takes 3 Cl and then 2 CO", "what_changes": "the surface", "here": "bare hexagonal La₂O₃(0001)"}, {"series": "On bare hexagonal La₂O₃(0001), one La atom takes 3 Cl and then 2 of a neutral base", "what_changes": "the ligand", "here": "CO"}, {"series": "On bare hexagonal La₂O₃(0001), one La atom takes 3 Cl and then one CO after another", "what_changes": "their number", "here": 2}], "method": {"slab": "The slab was cut from the bulk crystal, with 2 layers of five planes, of which the lowest is held. Its back is bare and relaxed. For this record DFT relaxed all but the 45 held atoms of the slab's 90 (La₃₆O₅₄), in a periodic cell of 11.79 by 11.79 Å at 120° (1.20 nm²) that is 30 Å high.", "dft": "Plane-wave PAW DFT in our DFT code, with a cutoff of 570 eV (around which the plane waves fade out), a 2×2 mesh of k-points shifted from Γ by 0.5 and 0.5 of a step, Gaussian smearing of 0.02 eV and a dipole correction. Each gas is one molecule in a box, at the same cutoff. Structures were converged on r²SCAN+rVV10's own forces, to 0.03 eV/Å unless a doubt says otherwise, by our optimiser, in which a learned potential only chooses the next point. Each energy is then a single point with a search for lower electronic states, magnetic ones included. The values in HSE06-D3(BJ), rev-vdW-DF2, RPBE and ωB97M-V are such single points on r²SCAN+rVV10's structures, and not those methods' own minima or saddles. RPBE has no dispersion term, so can put a state that dispersion binds, as it does a large adsorbed molecule, far too high.", "search": "Each changed surface was searched with the potential PET-MAD-S 1.6, learned from r²SCAN without spin, with D3(BJ) added, in 480 to 912 relaxations from random starts, short hot dynamics, ligands placed anew, hops of anions and hops of protons. Only forms in which every ligand is whole and bonded to the reacting atom, and no other metal atom has moved by over 1.6 Å, were counted. Those counts include a deeper search, from new starts and with more moves of anions, for the surface with 3 Cl and 1 CO on its La atom and 3 H on its O atoms, the surface with 3 Cl and 2 CO on its La atom and 3 H on its O atoms and the surface without its La atom and with 3 H in its place. Some of its starts had the Cl and OH where other ligands' searches had put them. The vacancy was also searched without the limit on moves, which gained 0.1 eV at most. Molecules' shapes and spins were searched with the learned potential OrbMol-v2. DFT relaxed the lowest one or few of each, and its own lowest is given. A lower form may exist.", "crystal": "The bulk crystal is La₂O₃ in the space group P-3m1, relaxed in r²SCAN+rVV10, with a 6×6×3 mesh of k-points."}, "known_errors": ["This sort of step hasn't been checked against measurements on surfaces.", "A search with twice the effort and another seed led DFT to a form of one of the changed surfaces over 0.1 eV lower in 11 of 46 repeated cases (by up to 1.33 eV). Those repeats were made without any deeper search. On halides, slabs with 1.5 to 2.1 times the atoms changed 12 cases' energies by 0.076 eV on average (2.1% of their mean size), and by at most 0.22. VASP, on the same structures and where it found the same total moments, changed 26 cases' energies by 0.035 eV on average (1.3% of their mean size), and by at most 0.18. A finer k-mesh changed 24 cases' energies by 0.007 eV on average (0.2% of their mean size), and by at most 0.08.", "With two or more ligands on the atom, one search alone can miss a far lower form. ", "Molecules and crystals passed our check of the changes between like cases, against measured or tabulated enthalpies, which include the vibrations that these energies lack. r²SCAN+rVV10's mean errors, with their shares of the enthalpies' mean size, were 0.17 eV (5%) for 19 sublimations of halides, 0.10 eV (9%) for 13 gaseous dimers and adducts, 0.31 eV (33%) for 9 gas reactions that each exchange two to four F for Cl (half of it from InF₃ alone) and 0.33 eV (35%) for 4 reactions that form gaseous acetylacetonates. In the first two groups its values mostly lie above the enthalpies. On r²SCAN+rVV10's structures the four shares were 4, 8, 50 and 52% in HSE06-D3(BJ); 11, 10, 39 and 46% in rev-vdW-DF2; 43, 42, 41 and 53% in RPBE; 4, 5, 35 and 24% in ωB97M-V.", "Energies are electronic ones, extrapolated to no smearing, with no zero-point, thermal or entropy terms and no spin–orbit coupling. They hold for this slab and coverage, and the slab's size wasn't varied for this case.", "These are differences between minima. No barrier was calculated, nor any decomposition of the ligands, and each gas is the one written molecule, though some would condense or form larger ones."], "values": [{"quantity": "energy to take up the last ligand", "definition": "[the surface with 3 Cl and 1 CO on its La atom and 3 H on its O atoms] + CO → [the surface with 3 Cl and 2 CO on its La atom and 3 H on its O atoms]", "eV": {"r²SCAN+rVV10": -0.04, "HSE06-D3(BJ)": 0.18, "rev-vdW-DF2": 0.05, "RPBE": 0.48, "ωB97M-V": 0.07}, "agreement": "The 4 methods with dispersion disagree on the sign, and span 0.22 eV. RPBE, without dispersion, has the opposite sign to r²SCAN+rVV10."}, {"quantity": "energy for the atom to leave with its ligands", "definition": "[the surface with 3 Cl and 2 CO on its La atom and 3 H on its O atoms] → [the surface without its La atom and with 3 H in its place] + LaCl₃(CO)₂", "eV": {"r²SCAN+rVV10": 4.64, "HSE06-D3(BJ)": 4.93, "rev-vdW-DF2": 3.9, "RPBE": 1.23, "ωB97M-V": 4.71}, "agreement": "The 4 methods with dispersion agree on the sign, and span 1.03 eV, or 22% of r²SCAN+rVV10's value. RPBE, without dispersion, has the same sign as r²SCAN+rVV10."}, {"quantity": "energy of the whole removal from this site", "definition": "[the starting surface] + 3 HCl + 2 CO → [the surface without its La atom and with 3 H in its place] + LaCl₃(CO)₂", "eV": {"r²SCAN+rVV10": -1.95, "HSE06-D3(BJ)": -1.89, "rev-vdW-DF2": -1.76, "RPBE": -2.27, "ωB97M-V": -1.79}, "agreement": "The 4 methods with dispersion agree on the sign, and span 0.19 eV, or 10% of r²SCAN+rVV10's value. RPBE, without dispersion, has the same sign as r²SCAN+rVV10."}, {"quantity": "energy of the whole removal from the bulk crystal", "definition": "[one La atom's share of the bulk crystal] + 3 HCl + 2 CO → LaCl₃(CO)₂ + 1.5 H₂O", "eV": {"r²SCAN+rVV10": -0.42, "HSE06-D3(BJ)": -0.31, "rev-vdW-DF2": -0.37, "RPBE": -1.17, "ωB97M-V": -0.23}, "agreement": "The 4 methods with dispersion agree on the sign, and span 0.19 eV, or 45% of r²SCAN+rVV10's value. RPBE, without dispersion, has the same sign as r²SCAN+rVV10."}], "notes": ["In the search for the surface with 3 Cl and 1 CO on its La atom and 3 H on its O atoms, the learned potential met a form 0.35 eV below its own lowest, in which a ligand was no longer bonded to the reacting atom, and which DFT didn't calculate. That form was passed over, so the state may be metastable.", "With 3 Cl and 1 CO, 1 of the surface's own O has changed site. That state's energy includes this, on which the methods can differ much.", "With 3 Cl and 1 CO, a ligand is mainly bonded to a neighbouring La atom.", "In the search for the surface with 3 Cl and 2 CO on its La atom and 3 H on its O atoms, the learned potential met a form 0.67 eV below its own lowest, in which a ligand was no longer bonded to the reacting atom, and which DFT didn't calculate (DFT met a form 0.14 eV lower in which a ligand was no longer bonded to the reacting atom). That form was passed over, so the state may be metastable."], "states": {"about": "All of these are r²SCAN+rVV10's, unless a key names another method. An atom's number is its place in the cell, and a bonded neighbour is any atom within about 1.3 times the sum of the covalent radii. A slab's gap and edges are those of the whole thin slab at its k-points, surface states and underside included, so they aren't the material's own. Those points omit Γ, so they can overstate even the slab's gap, and serve only to compare states. Where a molecule has no bound empty level, its LUMO is a state of its box. The dipole is the whole cell's, and is positive where its positive end is on top. Numbers differ from state to state. Positions are those of the reacting atom, its ligands and their bonded neighbours, or of the atoms around a vacancy, with the vacuum along +z.", "each": [{"state": "the starting surface", "formula": "La₃₆O₅₄", "bonded_neighbours_Å": {"La78": "O87 2.35, O90 2.35, O86 2.35, O69 2.72, O70 2.72, O72 2.72"}, "bonds_that_tie_it_to_the_surface_Å": {"La78": [2.35, 2.35, 2.35, 2.72, 2.72, 2.72]}, "bader_charges_e": {"La78": 2.09}, "gap_eV": {"r²SCAN+rVV10": 4.45, "HSE06-D3(BJ)": 5.39}, "band_edges_from_the_vacuum_eV": {"r²SCAN+rVV10": {"highest_filled": -5.74, "lowest_empty": -1.29}, "HSE06-D3(BJ)": {"highest_filled": -6.37, "lowest_empty": -0.98}}, "dipole_e_Å": 0.01, "positions_Å": "O69 0.00 6.80 14.16; O70 1.96 10.20 14.16; O72 3.92 6.80 14.16; La78 1.96 7.94 15.67; O86 1.96 5.67 16.27; O87 0.00 9.07 16.27; O90 3.92 9.07 16.27"}, {"state": "the surface with 3 Cl and 1 CO on its La atom and 3 H on its O atoms", "formula": "La₃₆CH₃O₅₅Cl₃", "other_starts_relaxed_by_dft_lie_higher_by_eV": [0.0, 0.06, 0.31, 0.31, 0.31], "bonded_neighbours_Å": {"La78": "O86 2.33, O72 2.35, O69 2.45, O87 2.60, C97 3.03, Cl95 3.11, Cl93 3.22, Cl91 3.38", "H92": "O90 0.96", "H94": "O88 0.97", "H96": "O87 0.96"}, "bonds_that_tie_it_to_the_surface_Å": {"La78": [2.33, 2.35, 2.45, 2.6]}, "ligands'_bonds_to_metal_atoms_Å": ["Cl: Cl91–La74 2.85, Cl91–La75 3.05, Cl91–La78 3.38", "Cl: Cl93–La77 2.93, Cl93–La78 3.22, Cl93–La81 3.02", "Cl: Cl95–La78 3.11, Cl95–La79 2.85", "CO: C97–La78 3.03"], "rise_from_its_starting_place_Å": 0.42, "bader_charges_e": {"La78": 2.13, "Cl91": -0.76, "Cl93": -0.76, "Cl95": -0.77, "C97": 1.16, "sum over the ligands": -2.33}, "gap_eV": {"r²SCAN+rVV10": 4.1, "HSE06-D3(BJ)": 5.15}, "dipole_e_Å": -0.55}, {"state": "the surface with 3 Cl and 2 CO on its La atom and 3 H on its O atoms", "formula": "La₃₆C₂H₃O₅₆Cl₃", "other_starts_relaxed_by_dft_lie_higher_by_eV": [0.2], "bonded_neighbours_Å": {"La78": "O90 2.32, O86 2.38, O87 2.40, C95 2.96, C98 2.99, Cl94 3.00, Cl91 3.02, Cl92 3.03", "H93": "O69 0.98", "H97": "O70 1.00, La60 2.62", "H100": "O72 0.98"}, "bonds_that_tie_it_to_the_surface_Å": {"La78": [2.32, 2.38, 2.4]}, "ligands'_bonds_to_metal_atoms_Å": ["Cl: Cl91–La76 3.06, Cl91–La78 3.02, Cl91–La79 3.01", "Cl: Cl92–La77 3.08, Cl92–La78 3.03, Cl92–La81 3.08", "Cl: Cl94–La75 2.89, Cl94–La78 3.00", "CO: C95–La78 2.96", "CO: C98–La78 2.99"], "rise_from_its_starting_place_Å": 1.4, "bader_charges_e": {"La78": 2.12, "Cl91": -0.77, "Cl92": -0.78, "Cl94": -0.76, "C95": 1.18, "C98": 1.17, "sum over the ligands": -2.34}, "gap_eV": {"r²SCAN+rVV10": 3.25, "HSE06-D3(BJ)": 4.42}, "band_edges_from_the_vacuum_eV": {"r²SCAN+rVV10": {"highest_filled": -6.34, "lowest_empty": -3.09}, "HSE06-D3(BJ)": {"highest_filled": -6.98, "lowest_empty": -2.56}}, "dipole_e_Å": -0.55, "positions_Å": "La60 -0.01 9.08 12.69; O69 -0.13 6.66 14.02; O70 2.09 10.26 13.95; O72 3.94 6.81 14.02; La75 -1.96 7.99 15.80; La76 -0.07 11.43 15.72; La77 3.96 4.47 15.77; La78 1.97 8.01 17.06; La79 3.94 11.33 15.75; La81 5.87 7.98 15.80; O86 1.98 5.95 15.88; O87 0.42 8.90 15.44; O90 3.81 9.02 16.07; Cl91 1.94 10.90 17.96; Cl92 4.39 6.49 18.05; H93 0.37 7.24 14.64; Cl94 -0.71 8.39 18.37; C95 2.21 8.48 19.98; O96 2.23 8.76 21.07; H97 1.68 9.64 14.62; C98 1.03 5.71 18.72; O99 0.54 4.72 18.95; H100 3.27 6.89 14.72"}, {"state": "CO", "formula": "CO", "bader_charges_e": {"C1": 1.21}}, {"state": "the surface without its La atom and with 3 H in its place", "formula": "La₃₅H₃O₅₄", "other_starts_relaxed_by_dft_lie_higher_by_eV": [0.25, 0.39, 0.44], "bonded_neighbours_Å": {"H90": "O85 0.96", "H91": "O86 0.96", "H92": "O89 0.96", "O85": "H90 0.96, La77 2.44, La74 2.44", "O86": "H91 0.96, La76 2.44, La75 2.45", "O89": "H92 0.96, La78 2.44, La80 2.45", "O70": "La61 2.47, La78 2.58, La76 2.59, La63 2.83, La60 2.84", "O72": "La62 2.45, La80 2.49, La77 2.66, La63 2.74, La59 2.90", "O69": "La56 2.45, La75 2.50, La74 2.65, La60 2.75, La59 2.90"}, "gap_eV": {"r²SCAN+rVV10": 4.36, "HSE06-D3(BJ)": 5.16}, "dipole_e_Å": 0.13, "positions_Å": "O69 -0.36 6.74 14.15; O70 1.97 10.51 14.17; O72 4.28 6.75 14.15; O85 1.96 5.69 15.98; O86 -0.29 9.24 16.77; O89 4.24 9.26 16.80; H90 1.97 6.66 15.94; H91 0.30 8.89 17.44; H92 3.72 8.95 17.55"}, {"state": "LaCl₃(CO)₂", "formula": "LaC₂O₂Cl₃", "other_starts_relaxed_by_dft_lie_higher_by_eV": [0.05], "bonded_neighbours_Å": {"La1": "Cl4 2.60, Cl3 2.61, Cl2 2.61, C5 2.87, C7 2.87"}, "bader_charges_e": {"La1": 2.06, "Cl2": -0.69, "Cl3": -0.69, "Cl4": -0.71, "C5": 1.17, "C7": 1.17}, "homo_lumo_gap_eV": {"r²SCAN+rVV10": 4.08, "HSE06-D3(BJ)": 5.16}, "positions_Å": "La1 9.21 9.95 9.79; Cl2 10.27 8.48 7.90; Cl3 6.65 9.61 10.19; Cl4 10.60 11.67 11.15; C5 8.06 11.08 7.42; O6 7.53 11.32 6.46; C7 9.09 7.30 10.92; O8 8.92 6.23 11.17"}, {"state": "HCl", "formula": "HCl", "bonded_neighbours_Å": {"H1": "Cl2 1.28"}, "bader_charges_e": {"H1": 0.29, "Cl2": -0.29}}, {"state": "H₂O", "formula": "H₂O", "bonded_neighbours_Å": {"H1": "O2 0.96"}, "bader_charges_e": {"H1": 0.57, "O2": -1.14}}]}, "run_times": ["r²SCAN+rVV10 relaxation in our DFT code, with the learned potential PET-MAD choosing the steps, 20 runs (90 to 100 atoms): 78 to 398 s each on 16 vCPUs (AMD EPYC, AMD EPYC 9755, Intel Xeon).", "r²SCAN+rVV10 single point in our DFT code, with a search for lower electronic states, 20 runs (90 to 100 atoms): 153 to 532 s each on 16 vCPUs (AMD EPYC, AMD EPYC 9755, Intel Xeon, Intel Xeon Platinum 8488C).", "search for low forms with the learned potential PET-MAD and D3(BJ), 25 runs (90 to 109 atoms): 793 to 4,721 s each on 16 vCPUs (AMD EPYC, Intel Xeon).", "search for low forms with the learned potential PET-MAD and D3(BJ) (90 atoms): 1,950 s on 32 vCPUs (AMD EPYC).", "rev-vdW-DF2 single point in our DFT code, with a search for lower electronic states, 5 runs (90 to 100 atoms): 117 to 248 s each on 16 vCPUs (AMD EPYC, Intel Xeon).", "RPBE single point in our DFT code, with a search for lower electronic states, 5 runs (90 to 100 atoms): 108 to 179 s each on 16 vCPUs (AMD EPYC).", "HSE06-D3(BJ) single point in our DFT code, with a search for lower electronic states, 3 runs (90 to 92 atoms): 26 to 36 s each on one H200.", "ωB97M-V single point in our DFT code, with a search for lower electronic states, 2 runs (90 to 92 atoms): 84 to 90 s each on one H200.", "HSE06-D3(BJ) single point in our DFT code, with a search for lower electronic states, 2 runs (98 to 100 atoms): 31 to 32 s each on one H100.", "ωB97M-V single point in our DFT code, with a search for lower electronic states, 3 runs (92 to 100 atoms): 91 to 118 s each on one H100.", "search for a molecule's low forms with the learned potential OrbMol-v2, 4 runs (2 to 8 atoms): 7 to 22 s each on 8 vCPUs (AMD EPYC).", "r²SCAN+rVV10 relaxation of a molecule in our DFT code, with the learned potential OrbMol-v2 choosing the steps, 5 runs (2 to 8 atoms): 11 to 50 s each on 16 vCPUs (AMD EPYC).", "r²SCAN+rVV10 single point of a molecule in our DFT code, with a search for lower electronic states, 5 runs (2 to 8 atoms): 32 to 174 s each on 8 vCPUs (AMD EPYC, Intel Xeon).", "rev-vdW-DF2 single point of a molecule in our DFT code, with a search for lower electronic states, 4 runs (2 to 8 atoms): 18 to 117 s each on 8 vCPUs (AMD EPYC, Intel Xeon).", "RPBE single point of a molecule in our DFT code, with a search for lower electronic states, 4 runs (2 to 8 atoms): 9 to 62 s each on 8 vCPUs (AMD EPYC, Intel Xeon).", "HSE06-D3(BJ) single point of a molecule in our DFT code, with a search for lower electronic states, 3 runs (2 to 3 atoms): 17 to 20 s each on 8 vCPUs (AMD EPYC).", "ωB97M-V single point of a molecule in our DFT code, with a search for lower electronic states, 3 runs (2 to 3 atoms): 60 to 92 s each on 8 vCPUs (AMD EPYC).", "a run of our DFT code that needed more memory (92 atoms): 259 s on 16 vCPUs (AMD EPYC).", "HSE06-D3(BJ) single point of a molecule in our DFT code, with a search for lower electronic states (8 atoms): 81 s on 16 vCPUs (Intel Xeon).", "ωB97M-V single point of a molecule in our DFT code, with a search for lower electronic states (8 atoms): 254 s on 16 vCPUs (Intel Xeon).", "r²SCAN+rVV10 single point of the bulk crystal in our DFT code, with a search for lower electronic states (5 atoms): 5 s on 16 vCPUs (AMD EPYC).", "rev-vdW-DF2 single point of the bulk crystal in our DFT code, with a search for lower electronic states (5 atoms): 4 s on 16 vCPUs (AMD EPYC).", "RPBE single point of the bulk crystal in our DFT code, with a search for lower electronic states (5 atoms): 5 s on 16 vCPUs (AMD EPYC).", "HSE06-D3(BJ) single point of the bulk crystal in our DFT code, with a search for lower electronic states (5 atoms): 13 s on one H200.", "ωB97M-V single point of the bulk crystal in our DFT code, with a search for lower electronic states (5 atoms): 15 s on one H200."]}